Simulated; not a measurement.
{"formula": "RhTe6I3", "space_group": "R-3c", "property": "point defect", "of": {"defect": "I vacancy"}, "method": {"name": "r²SCAN+rVV10 supercell at one k-point, searched from several starting structures in PBEsol, corrected for its size, and set against HSE06's band edges", "program": "VASP 6.6.1, with our DFT code for the band edges and the permittivity, and pydefect 0.10.1 for the correction", "known_error": "Seven anion vacancies' levels were 0.6 eV from measured ones on average; formation energies were 0.5 eV off for Schottky and Frenkel pairs, nearly all in halides, and a like calculation of neutral oxygen vacancies was 0.8 eV off."}, "notes": ["Charges from +3 to −1 were calculated, in a supercell of 60 atoms whose images lie 10.0 Å apart. There, at one mean-value k-point, away from Γ, VASP relaxed 14 defect structures with PBEsol, and then, with r²SCAN+rVV10, the best at each charge that the defect held. A relaxation stops, often at its first step in the second functional, once it is predicted to gain under 4 meV more in the first or 8 meV in the second, and that gain is counted. One that runs out of steps may have up to 50 meV left. The size correction (after Kumagai and Oba) uses a static permittivity of 14 to 43 by axis.", "The remaining notes are on the crystal's structure and ground state.", "Without spin–orbit coupling, a narrow gap in r²SCAN+rVV10 of a compound of Sb, Te, Hg or Tl can be too wide as well as too narrow.", "With spin–orbit coupling a gap in r²SCAN+rVV10 is usually too narrow, so it needn't be nearer the real one than the gap without."], "caution": "Some of these results are doubtful; see the notes after them.", "values": {"host_band_gap_eV": 1.43, "stable_charges": null, "transition_levels": [{"charges": "+1/0", "above_valence_band_eV": null, "below_conduction_band_eV": null}, {"charges": "0/-1", "above_valence_band_eV": null, "below_conduction_band_eV": null}], "formation_energy_with_fermi_level_at_valence_band_top_eV": {"+1": 0.01, "0": null, "-1": 2.06}, "formation_energy_with_fermi_level_in_mid_gap_eV": null, "growth_for_these_energies": {"chemical_potentials_from_elements_at_0_K_eV": {"I": -0.31}, "in_equilibrium_with": ["elemental Te", "solid Rh₃Te₈ from the Materials Project"]}, "unpaired_electrons": {"+1": 0, "0": 1, "-1": 0}}, "structure": {"cell": {"a": 15.436, "c": 9.989}, "sites": [["Rh", "6a", 0, 0, 0.25], ["Te", "36f", 0.0679, 0.1635, 0.095], ["I", "18e", 0.7319, 0, 0.25]], "relaxed_in": "r²SCAN+rVV10", "starting_structure": "a calculated one from the Materials Project"}, "ground_state": {"method": "r²SCAN+rVV10", "program": "our DFT code", "energy_above_hull_meV_per_atom": 0, "magnetic_order": "none"}, "notes_on_the_results": {"notes": ["Aligned by the mean electrostatic potential, HSE06's valence-band top lies 0.20 eV below r²SCAN+rVV10's, and its conduction-band bottom 0.12 eV above r²SCAN+rVV10's, whose gap is 1.10 eV with the supercell's settings. These values leave out spin–orbit coupling, which narrows the ground state's gap by 0.11 eV. Unless it is said below, a deep level stays put while those edges move, so its depth changes by that edge's shift.", "At a charge of +1, its 2 nearest Te (at first 3.09 Å away) move by under 0.05 Å on average, and its 2 nearest I (at first 3.76 Å away) move about 0.15 Å inwards. At a charge of −1, its 2 nearest Te (at first 3.09 Å away) move about 0.4 Å inwards, and its 2 nearest I (at first 3.76 Å away) move about 0.1 Å inwards, and two Te have formed a bond of 3.28 Å. At a charge of 0 the defect has the localised electron. It is shared by two Te that were already bonded, and hold 30% and 26% of its orbital. Their bond lengthens from 2.82 to 3.15 Å. The first Te's bond to Rh, of 2.68 Å, hardly changes, and its bond to I, of 3.05 Å, lengthens by 0.05 Å. Another bond of 3.05 Å, between one I and one Te, lengthens by 0.16 Å.", "By these energies the crystal can't form from I₂ at 1000 K and 1 bar (−1.06 eV for I), so the growth that needs the least of that gas is taken, whether or not it is the best.", "The following capture's numbers are only for information, and aren't settled, since the energy of one of its two charges isn't. At a charge of 0 the defect can capture a hole from the valence-band top, which frees 0.97 eV. The atoms then move, by 5.7 amu^½ Å in mass-weighted distance, and give 0.41 eV to phonons, so the emission peaks at 0.56 eV. Of that relaxation, 0.08 eV is the correction for the cell's size, mostly for the ions' polarisation beyond it. The motion and its forces are only those within the cell. By the forces that set off that motion, the phonons' mean energy is 13 meV, and so the Huang–Rhys factor is 32. That makes the band 0.17 eV wide at half its height in the cold, and 0.35 eV at 300 K. The two states' parabolas cross 0.19 eV up, which is the classical barrier to capture without light. Any error in HSE06's gap passes into these energies.", "At a charge of 0 the electron is loosely trapped. In our tests such ones came out up to 1.1 eV deeper than in HSE06, so that charge's energy and levels aren't settled. That charge may be the lowest in mid-gap, so the energy there isn't settled.", "These numbers aren't settled, and are only for information. The charges that came out stable are +1, 0 and −1. With the Fermi level at the valence-band top, the formation energy came out at 0.98 eV at a charge of 0. A localised carrier's energy is from an orbital of the distorted cell without it, and moves with its band edge from r²SCAN to HSE06. Counted from the valence-band top, the runs put the level (+1/0) at 0.97 eV and the level (0/−1) at 1.08 eV. In mid-gap the formation energy came out at 0.73 eV.", "The remaining notes are on the crystal's structure and ground state.", "The ground state's band edges weren't searched for again with spin–orbit coupling, so its gap with that may be too wide."]}, "run_times": {"this_property": ["Our DFT code, r²SCAN single point, 2 runs (20 atoms): 26 s (3×3×3 k-mesh) and 47 s (4×4×4 k-mesh) on 4 vCPUs (AMD EPYC).", "Our DFT code, r²SCAN single point with band energies, 2 runs (20 atoms, 3×3×3 k-mesh): 15 s (bands at 25 k-points) and 18 s (bands at 37 k-points) on 16 vCPUs (AMD EPYC).", "Our DFT code, r²SCAN single point with band energies (20 atoms, 3×3×3 k-mesh, bands at 4 k-points): 22 s on 4 vCPUs (Intel Xeon).", "Our DFT code, HSE06 single point with band energies (20 atoms, 3×3×3 k-mesh, bands at 5 k-points): 4.5 min on 32 vCPUs (Intel Xeon).", "Our DFT code, r²SCAN DFPT Γ-point phonons, permittivity and Born charges with their ground state (20 atoms, 32 k-points, 250-point k-mesh for the density and further k-points of its own for the field's response): 5.4 min on 16 vCPUs (AMD EPYC).", "pydefect, finite-size charge corrections, 28 runs: 2 to 6 s each on 4 vCPUs (AMD EPYC), summing to 94 s.", "Its runs, timed or not, include those on the perfect crystal, and any on an element, but not those behind its hull of competing phases."]}}